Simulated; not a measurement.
{"formula": "Mg6GaAl2", "space_group": "C2/c", "property": "Bader charges", "method": {"name": "r²SCAN, with Bader's analysis of the density", "program": "our DFT code", "known_error": "In our tests on over 100 crystals, our DFT code's and VASP's mean charges of an element differed by 0.01 e in the median, and by about 0.3 e at most, in perchlorates, where our DFT code's match a calculation with all the electrons."}, "notes": ["Sites are numbered by element in the order of the structure's list, and are given only where an element's atoms differ by 0.05 e or more.", "A Bader charge is not an oxidation state: in a salt it's usually smaller, and in an alloy it also counts how the atoms share the space.", "Our own script averages the atoms' charges, and gives any maximum of the density on a bond between two like atoms of a non-metal or metalloid to those atoms.", "Electrons between the atoms, as in an electride, count as an atom's unless the density has a maximum there."], "values": {"mean_charges_e": {"Mg": 1.07, "Ga": -3.0, "Al": -1.7}, "charges_of_unlike_sites_e": {"Mg1": 0.91, "Mg2": 1.3, "Mg3": 0.99}, "mean_basin_volumes_Å3": {"Mg": 11.7, "Ga": 46.1, "Al": 34.2}}, "structure": {"cell": {"a": 10.609, "b": 12.259, "c": 5.719, "beta": 96.46}, "sites": [["Mg", "8f", 0.0333, 0.2054, 0.0086], ["Mg", "8f", 0.1516, 0.4131, 0.7846], ["Mg", "8f", 0.2471, 0.3313, 0.2981], ["Ga", "4e", 0, 0.4024, 0.25], ["Al", "8f", 0.1122, 0.0135, 0.3855]], "relaxed_in": "r²SCAN", "starting_structure": "a calculated one from the Alexandria database"}, "ground_state": {"method": "r²SCAN", "program": "our DFT code", "energy_above_hull_meV_per_atom": 65, "magnetic_order": "none"}, "run_times": {"this_property": ["Our DFT code, r²SCAN single point with Bader charges (18 atoms, 252 k-points): 22 s on 16 vCPUs (AMD EPYC)."]}}